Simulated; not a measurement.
{"formula": "Rb2Ag4S3", "space_group": "C2/m", "property": "point defect", "of": {"defect": "Rb vacancy", "site": ["Rb", "4i", 0.1688, 0, 0.3407]}, "method": {"name": "HSE06 supercell at one k-point, with the atoms held where r²SCAN left them after a search in PBEsol, and corrected for its size", "program": "VASP 6.6.1, with our DFT code for the band gap and the permittivities, and pydefect 0.10.1 for the correction"}, "notes": ["A shallow level's depth isn't the hybrid's own, since the model takes its mass and permittivity from the study in r²SCAN.", "The remaining notes are on the crystal's structure and ground state.", "r²SCAN puts Cu's and Ag's filled d levels too high, so such a compound's gap is typically 0.6 to 1.1 eV too narrow, and can close."], "caution": "Some of these results are doubtful; see the notes after them.", "structure": {"cell": {"a": 18.093, "b": 4.3, "c": 11.851, "beta": 108.39}, "sites": [["Rb", "4i", 0.1688, 0, 0.3407], ["Rb", "4i", 0.3113, 0, 0.1581], ["Ag", "4i", 0.0841, 0, 0.5833], ["Ag", "4i", 0.0873, 0, 0.0079], ["Ag", "4i", 0.4813, 0, 0.8688], ["Ag", "4i", 0.4882, 0, 0.6258], ["S", "4i", 0.0324, 0, 0.7742], ["S", "4i", 0.347, 0, 0.8929], ["S", "4i", 0.3614, 0, 0.4596]], "relaxed_in": "r²SCAN", "starting_structure": "a calculated one from the Materials Project"}, "values": {"host_band_gap_eV": 0.94, "stable_charges": [0, -1], "transition_levels": [{"charges": "0/-1", "above_valence_band_eV": 0.03, "below_conduction_band_eV": 0.91, "kind": "shallow acceptor"}]}, "ground_state": {"method": "r²SCAN", "program": "our DFT code", "energy_above_hull_meV_per_atom": 1, "magnetic_order": "none"}, "notes_on_the_results": {"notes": ["Charges from +1 to −1 were calculated, in a supercell of 54 atoms whose images lie 11.1 Å apart. There, at one mean-value k-point, away from Γ, VASP relaxed six defect structures with PBEsol, and then, with r²SCAN, the best at each charge that the defect held. A relaxation stops, often at its first step in the second functional, once it is predicted to gain under 4 meV more in the first or 8 meV in the second, and that gain is counted. One that runs out of steps may have up to 50 meV left. The size correction (after Kumagai and Oba) uses a static permittivity of 8 to 22 by axis, from our DFT code's perturbation theory with r²SCAN. That functional gives this crystal a direct gap of only 0.44 eV, so the permittivity is a rough one, from a coarse k-mesh that avoids the points of high symmetry. Of two sites it is on the one that is lowest at a charge of −1, by 0.11 eV in PBEsol. Its other charges were started only there, and on another site its levels may differ.", "VASP then ran HSE06 on two of the defect's structures and on the perfect cell, with the atoms held. Those are the states that were stable in r²SCAN or might become so, and the hybrid hasn't tested any other charge. The valence-band top is the perfect cell's highest level, moved by r²SCAN's step from its k-point to the true top, and the gap of 0.9 eV is HSE06's by our DFT code.", "As the Fermi level rises through the gap, the defect's charge goes from 0 to −1. (0/−1) is shallow: no deeper state of its hole was found, and a hydrogen-like model with a calculated band mass of 0.38 free-electron masses binds it by roughly 0.027 eV. No positive state was found to be stable in the gap.", "Counting from the valence-band top, the study from r²SCAN's energies, in the same gap, has (0/−1) shallow, about 0.027 eV from the valence-band top by a hydrogen-like model.", "At a charge of −1, its 6 nearest S (at first 3.32 to 3.46 Å away) move by up to 0.3 Å outwards, its 6 nearest Ag (at first 3.66 to 3.75 Å away) move by up to 0.6 Å inwards, and its nearest Rb (at first 3.85 Å away) moves about 0.15 Å inwards.", "In HSE06 some of the charge is in a band at a charge of 0, so that state is left out.", "These further numbers aren't settled. A state at a charge of 0 isn't counted, since some of the charge is in a band. If it is counted, then by HSE06's own states, at 0 and −1, (0/−1) lies 0.10 eV above the valence-band top. The energy of so spread a hole depends on the cell. At its one k-point, the perfect crystal's highest filled level lies 0.12 eV below the valence-band top, and the hole gains up to 0.10 eV by exchange with itself."], "on_the_method": {"known_error": "This sort of defect wasn't checked systematically, but donors' levels deeper than 0.1 eV were 0.3 eV from measured ones on average, and anion vacancies' 0.5 eV."}}, "run_times": {"this_property": ["Our DFT code, r²SCAN single point (18 atoms, 24 k-points): 15 s on 4 vCPUs (AMD EPYC).", "Our DFT code, HSE06 single point, 2 runs (18 atoms, 60 k-points): 3.3 to 4.1 min each on 32 vCPUs (AMD EPYC).", "Our DFT code, r²SCAN single point with band energies (18 atoms, 60 k-points, bands at 4 k-points): 25 s on 4 vCPUs (AMD EPYC).", "Our DFT code, r²SCAN DFPT permittivity and Born charges with their ground state (18 atoms, 25 k-points): 4.7 min on 16 vCPUs (AMD EPYC).", "Our DFT code, r²SCAN DFPT Γ-point phonons with their ground state (18 atoms, 25 k-points): 23 min on 16 vCPUs (AMD EPYC).", "pydefect, finite-size charge corrections, 6 runs: 2 to 3 s each on 4 vCPUs (AMD EPYC), summing to 15 s.", "Its runs, timed or not, include those on the perfect crystal, and the semilocal search for the defect's structures."]}}